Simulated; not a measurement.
{"formula": "Mg6Cu16Si7", "space_group": "Fm-3m", "property": "plasma frequency and Fermi velocity", "method": {"name": "r²SCAN", "program": "The DFT code and BoltzTraP2 26.3.1", "known_error": "In our tests on 28 metals, its plasma frequencies missed the measured ones by 13% in the median and were mostly too high, most of all in the magnets Fe and FeSn, at 1.7 and 2.6 times the measured."}, "notes": ["BoltzTraP2 interpolated the bands from 897 irreducible k-points. The sums over the Fermi surface are at 300 K, without spin–orbit coupling. The plasma frequency is Drude's, unscreened. All electrons are taken to have one mean free path λ, which isn't calculated. Correlations that make electrons heavier are left out."], "structure": {"cell": {"a": 11.584}, "sites": [["Mg", "24e", 0.2965, 0, 0], ["Cu", "32f", 0.1201, 0.1201, 0.1201], ["Cu", "32f", 0.3319, 0.3319, 0.3319], ["Si", "4a", 0, 0, 0], ["Si", "24d", 0, 0.25, 0.25]], "relaxed_in": "r²SCAN", "starting_structure": "a measured one from the Crystallography Open Database"}, "values": {"plasma_frequency_eV": 4.49, "rms_fermi_velocity_1e5_m_per_s": 7.41, "resistivity_times_mean_free_path_1e-16_ohm_m2": 19.5}, "ground_state": {"method": "r²SCAN", "program": "dft", "energy_above_hull_meV_per_atom": 0, "magnetic_order": "none"}, "notes_on_the_results": {"notes": ["On their own k-mesh, these sums have 0.19 states per eV and atom at the Fermi level."]}, "run_times": {"this_property": ["r²SCAN single point with band energies, 12 runs (29 atoms, 5×5×5 k-mesh): from 20 s (bands at 16 k-points) to 92 s (bands at 449 k-points) on 16 vCPUs (AMD EPYC), summing to 11 min.", "BoltzTraP2, band interpolation and Boltzmann transport, 6 runs (29 atoms, 10 bands): from 8 s (16 irreducible k-points) to 22 s (897 irreducible k-points) on 4 vCPUs (AMD EPYC), summing to 79 s.", "Together these used 3.1 vCPU-hours."]}}